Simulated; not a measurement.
{"formula": "Cs5PaO6", "space_group": "C2/m", "property": "relaxed structure and formation energy", "method": {"name": "r²SCAN+rVV10", "program": "dft", "known_error": "On compounds of Pa to Cm in our tests, with or without rVV10, it missed over 50 measured formation enthalpies by 0.07 to 0.08 eV per atom and 147 volumes by 2.2% on average. Its competing phases and elements may have used any of our builds. Put on one zero, their energies agreed within 0.13 meV per atom in nine of ten, but about one magnetic run in fifty ended in another state."}, "notes": ["A learned potential took the relaxation's first steps, and DFT finished it. No distortion of lower symmetry was looked for, except any that an order of spins or orbitals brings, so the crystal may be unstable against one.", "The values with spin–orbit coupling rest on a further run, with no atom moved and the spins started along c. All the others leave it out. With Pa to Cm we haven't tested the coupling's effect on the formation energy against measurement, and it can differ much between functionals and between programs.", "The hull is built from a list of measured and predicted phases of these elements, in the same method. Most of those were relaxed by a learned potential and then loosely by DFT, which in a few left the potential's cell as it was.", "In our tests the cohesive energies of Th to Cm missed by up to 1 eV per atom.", "The states at the Fermi level are averaged over about 0.1 eV.", "A label such as Cs1 counts that element's sites, in the structure's order.", "The formation energy is relative to bcc Cs, tetragonal Pa and O₂ molecules.", "Our list of phases has no other structure of this formula, so none was compared.", "Few compounds of Pa have been made, so a missing competing phase is likelier than usual.", "Protactinium has no stable isotope, so this crystal is radioactive.", "Without a U, r²SCAN+rVV10 can turn an insulating oxide or halide with moments into a metal.", "r²SCAN+rVV10 can give a metal moments that are too large, or that the real one lacks, and can choose the wrong order."], "caution": "Some of these results are doubtful; see the notes after them.", "structure": {"cell": {"a": 7.122, "b": 12.219, "c": 6.93, "beta": 109.7}, "sites": [["Cs", "2a", 0, 0, 0], ["Cs", "4g", 0, 0.3279, 0], ["Cs", "4h", 0, 0.1655, 0.5], ["Pa", "2d", 0, 0.5, 0.5], ["O", "4i", 0.3281, 0, 0.6985], ["O", "8j", 0.1841, 0.3789, 0.6913]], "relaxed_in": "r²SCAN+rVV10", "before_relaxation": {"source": "a calculated one from the Alexandria database", "space_group": "C2/m", "cell": {"a": 7.275, "b": 12.579, "c": 7.082, "beta": 109.85}, "sites": [["Cs", "2a", 0, 0, 0], ["Cs", "4g", 0, 0.3368, 0], ["Cs", "4h", 0, 0.167, 0.5], ["Pa", "2d", 0, 0.5, 0.5], ["O", "4i", 0.3254, 0, 0.6916], ["O", "8j", 0.1825, 0.3813, 0.6894]]}}, "values": {"formation_energy_eV_per_atom": -2.096, "energy_above_hull_meV_per_atom": 51, "cohesive_energy_eV_per_atom": 4.42, "band_gap_eV": 0.0, "states_at_fermi_level_per_eV_per_atom": 0.55, "unenhanced_sommerfeld_coefficient_mJ_per_K2_per_mol_of_atoms": 1.3, "density_g_per_cm3": 5.8, "volume_Å3_per_atom": 23.66, "magnetic_order": "ferromagnetic", "kind_of_order_is_decided_in_this_method": true, "net_moment_μB_per_formula_unit": 2.0, "formation_energy_with_spin_orbit_eV_per_atom": -2.144, "band_gap_with_spin_orbit_eV": 0.0, "states_at_fermi_level_with_spin_orbit_per_eV_per_atom": 0.29, "dimensions_of_bonding": 3, "is_polar": false, "nearest_neighbours_Å": {"Pa–O": 2.12, "Cs–O": 2.93}, "neighbours": {"Cs1": "6 O (4 at 2.93 and 2 at 3.62 Å)", "Cs2": "6 O (4 at 2.93 and 2 at 3.57 Å)", "Cs3": "6 O (4 at 3.02 and 2 at 3.05 Å)", "Pa": "6 O (4 at 2.12 and 2 at 2.13 Å) [PaO₆ octahedron]", "O1": "1 Pa at 2.13 Å and 5 Cs (2 at 2.93, 2 at 3.05 and 1 at 3.62 Å)", "O2": "1 Pa at 2.12 Å and 5 Cs (2 at 2.93, 2 at 3.02 and 1 at 3.57 Å)"}, "shortest_distances_of_other_pairs_Å": {"Cs–Cs": 3.99}, "lowest_mixture_of_other_formulas": [{"formula": "Cs3PaO4", "space_group": "Amm2", "share_of_atoms": 0.667, "formation_energy_eV_per_atom": -2.607, "structure_is_by_analogy": true}, {"formula": "Cs2O2", "space_group": "Immm", "share_of_atoms": 0.333, "formation_energy_eV_per_atom": -1.225, "structure_is_from": "the Materials Project"}], "energy_above_that_mixture_meV_per_atom": 51}, "notes_on_the_results": {"notes": ["Spin–orbit coupling's change in the states at the Fermi level is so large that it may come from a sharp peak in the density of states, and is then unreliable."]}, "run_times": {"relaxation_and_ground_state": ["The learned potential PET-MAD, first guess at the structure, which DFT may not use (12 atoms): 19 s on 4 vCPUs (AMD EPYC).", "r²SCAN+rVV10 single point, 2 runs (12 atoms): 13 s (80 k-points, light settings) and 23 s (36 k-points, spin-polarised) on 4 vCPUs (Intel Xeon).", "r²SCAN+rVV10 single point, 14 runs (spin-polarised): from 5 s (12 atoms, 80 k-points, light settings) to 2.0 min (48 atoms, 72 k-points) on 16 vCPUs, summing to 6.9 min.", "r²SCAN+rVV10 relaxation, 2 runs (spin-polarised): 24 s (24 atoms, 75 k-points, 7 steps) and 37 s (12 atoms, 135 k-points, 5 steps) on 16 vCPUs.", "r²SCAN+rVV10 single point with band energies, 3 runs (12 atoms, 288 k-points, spin-polarised): from 13 s (bands at 17 k-points) to 23 s (bands at 222 k-points) on 16 vCPUs, summing to 58 s.", "r²SCAN+rVV10 single point with density of states (12 atoms, 80 k-points, 640-point k-mesh for the density of states, spin-polarised): 31 s on 16 vCPUs (Intel Xeon).", "r²SCAN+rVV10+SOC single point with density of states (12 atoms, 80 k-points, 640-point k-mesh for the density of states): 4.4 min on 16 vCPUs (Intel Xeon).", "Together these used 3.7 vCPU-hours."]}}